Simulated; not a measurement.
{"formula": "Sc3Hf2In3", "space_group": "Immm", "property": "magnetic moments under pressure", "method": {"name": "r²SCAN, from cells of slightly less and more volume with the shape and atoms relaxed, at 0 K", "program": "dft", "known_error": "In our tests of r²SCAN on three strongly magnetic metals, the net moment's fall with pressure was within 12% of the measured one in two of them, but three times too small in YFe₂, and in 29 crystals whose d ln m/d ln V was 1 or more, another meta-GGA found no magnetic order in half, and typically differed by a factor of two in the rest."}, "notes": ["The values leave out spin–orbit coupling."], "caution": "Some of these results are doubtful; see the notes after them.", "values": {"log_moment_slope_with_log_volume": 1.99, "hydrostatic_bulk_modulus_GPa": 83.0}, "structure": {"cell": {"a": 3.491, "b": 4.995, "c": 20.549}, "sites": [["Sc", "2a", 0, 0, 0], ["Sc", "4j", 0.5, 0, 0.3742], ["Hf", "4i", 0, 0, 0.2483], ["In", "2c", 0.5, 0.5, 0], ["In", "4j", 0.5, 0, 0.128]], "relaxed_in": "r²SCAN", "starting_structure": "a calculated one from the Alexandria database"}, "ground_state": {"method": "r²SCAN", "program": "dft", "energy_above_hull_meV_per_atom": 62, "magnetic_order": "antiferromagnetic"}, "notes_on_the_results": {"notes": ["With 2% less and more volume (steps of 0.02 in ln V), and the shape and atoms relaxed, in the same magnetic order, the pressure changes by +1.73 and −1.59 GPa, which is a bulk modulus of 83.0 GPa. Each 1% of volume changes a by 0.31%, b by 0.33% and c by 0.36%.", "The integral of the spin density's size, which is 0.12 μB per atom, changes by −3.98% when squeezed and by +3.97% when stretched, so d ln m/d ln V is 1.99.", "Its elastic constants didn't settle whether the structure is mechanically stable, and these results are for it with its symmetry kept.", "The remaining notes are on the crystal's structure and ground state.", "Only some starts reach its moments, and DFT often gives such a metal moments that the real one lacks, so this one's may not be real."]}, "run_times": {"this_property": ["r²SCAN relaxation in a fixed cell, 9 runs (16 atoms, 240 k-points, spin-polarised): from 32 s (1 step) to 2.0 min (4 steps) on 16 vCPUs, summing to 10 min."]}}